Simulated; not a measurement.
{"property": "binding energies and charge levels of a defect pair", "host": "β-Ga₂O₃", "formula": "Ga2O3", "space_group": "C2/m", "defect": "Cl on a site of O next to an interstitial H", "symbol": "Cl_O–H_i", "method": "The defects' values and the gaps are calculated by DFT, and not measured. The main ones are the hybrid HSE06's, with PBE0's and r²SCAN's beside them where those were obtained. The program is the DFT code, a plane-wave PAW code, at 420 eV, with one mean-value k-point in each supercell. In every functional the cell is held at r²SCAN's lattice, and the host's sites and the distances between them are r²SCAN's. At each charge r²SCAN relaxed many starts in the small cell (sites, bonds made or broken, spins and random moves), and the best of those in the main cell. HSE06 then relaxed the best few at the charges that might be stable, with further starts where a carrier might settle on one atom. PBE0, whose gap is wider, relaxed HSE06's lowest states again. Charged cells have Kumagai and Oba's correction (Phys. Rev. B 89, 195205), by our own code, with the static permittivity. Band edges are the perfect crystal's in the same functional, a hybrid's from a coarse mesh plus r²SCAN's change to a fine one, and they aren't shifted to the measured gap. As a check of the size, r²SCAN's lowest structures were relaxed again in the large cell. There is no spin–orbit coupling, dispersion term or vibrational energy. Each run's spin is collinear and fixed. Open shells with no net spin were tried only on dangling bonds in a covalent crystal, or where some moments had turned over by themselves. Holes on separate anions were mostly tried only with parallel spins, so their net spin is undecided.", "known_error": "Against 60 measured levels of pairs, most of them in Si and none a deep one in an oxide, this method's HSE06 missed by 0.09 eV on average and by at most 0.42, so close levels or spins may be in the wrong order, and 14 of the 60 came out metastable or at or beyond a band's edge. Against 18 measured binding energies HSE06 missed by 0.21 eV on average and by at most 0.74, nearly always binding too strongly. Other functionals' values weren't checked against measurements. Levels in wide-gap oxides and nitrides are probably less sure, since they move with the share of exact exchange. The large cell moved about 95% of r²SCAN's levels and bindings by 0.09 eV or less, though it tends to move a layered host's further. Searching 61 defects again, with three times the random moves, found a lower state in HSE06 for 5 of them, by 0.2 to 0.5 eV, and at 7 of 183 stable charges.", "definitions": "The two parts are nearest neighbours of their kinds of site, and an interstitial lies beside its partner or on an atom beside it. A binding energy is the separate parts' energy less the pair's, so it's positive where they attract. At a fixed charge the parts share it in the cheapest way that their counted states allow, which may leave a hole (h⁺) or an electron (e⁻) to the crystal. At a given Fermi level each has its own stable charge, and electrons come and go at that level. A neutral defect is the lowest of its neutral state and its charged ones with their carriers given to the crystal, at the band's edge or self-trapped. Each charge has the lowest sites, shape and spin that were found for it, so a level may join states on unlike sites. Levels are thermodynamic. Stable charges, structures and unlabelled values are HSE06's. A level at or just beyond an edge is of a localised state, and may lie inside the real gap, above all where HSE06's is too narrow. Another functional's values are for the same charges, from its own valence band, and may lie outside its own gap. They're left out where no such state was obtained in it, or its lowest isn't counted. A state isn't counted if a carrier has over 30% of its weight spread on the far half of the atoms, so shallow, hydrogen-like levels are missing, and such a donor or acceptor shows as charged across the gap. Nor is one in which the host breaks down at an extreme charge, by joining its anions with more holes than the parts bring or by further atoms leaving their sites, though most that have a milder charge's shape do count, as do most pairs with v_O at +2. Such states weren't searched in full. A state's energy is its cell's less the perfect cell's, with its electrons exchanged at the valence band's top and no reservoir for its atoms. Its nearest atoms are in Å from its middle. An atom's moment is the spin in its share of the cell, which can be a neighbour's dangling bond's. A small v is a vacancy.", "band_gap_eV": {"HSE06": 4.18, "PBE0": 4.9, "r2SCAN": 3.03}, "binding_energies": {"at_fixed_charge": [{"reaction": "Cl_O(+1) + H_i(+1) → Cl_O–H_i(+2)", "binding_eV": {"HSE06": -0.35, "PBE0": -0.35, "r2SCAN": -0.34, "r2SCAN_in_the_large_cell": -0.34}}, {"reaction": "Cl_O(+1) + H_i(+1) + 2 e⁻ → Cl_O–H_i(0)", "binding_eV": {"HSE06": -0.24}}], "by_fermi_level_in_HSE06": [{"fermi_level": "the host's own trapped hole's", "reaction": "Cl_O(+1) + H_i(+1) → Cl_O–H_i(+2)", "binding_eV": {"HSE06": -0.35}}, {"fermi_level": "mid-gap", "reaction": "Cl_O(+1) + H_i(+1) → Cl_O–H_i(+2)", "binding_eV": {"HSE06": -0.35}}, {"fermi_level": "the conduction band's bottom", "reaction": "Cl_O(+1) + H_i(+1) + 2 e⁻ → Cl_O–H_i(0)", "binding_eV": {"HSE06": -0.24}}], "between_neutral_defects_in_HSE06": {"binding_eV": {"HSE06": -0.24}, "with_their_carriers_in_the_crystal": ["Cl_O(+1)", "H_i(+1)"]}}, "stable_charges_in_HSE06": [2, 0], "charge_transition_levels": [{"transition": "(+2/0)", "above_valence_band_eV": {"HSE06": 4.13, "PBE0": 4.52, "r2SCAN": 3.21, "r2SCAN_in_the_large_cell": 3.2}, "below_conduction_band_in_HSE06_eV": 0.06}], "parts_alone": {"Cl_O": {"stable_charges_in_HSE06": [1], "charge_transition_levels": []}, "H_i": {"stable_charges_in_HSE06": [1], "charge_transition_levels": [], "levels_at_or_just_beyond_an_edge_in_HSE06": [{"transition": "(+1/-1)", "above_valence_band_eV": {"HSE06": 4.4, "PBE0": 4.79, "r2SCAN": 3.47, "r2SCAN_in_the_large_cell": 3.46}, "below_conduction_band_in_HSE06_eV": -0.21, "below_conduction_band_in_PBE0_eV": 0.12}]}}, "states": [{"method": "HSE06", "charge": 2, "stable_for_fermi_levels_eV": [0.0, 4.13], "net_spin_μB": 0, "structure": "One H lies between the sites, with 1 O at 0.97 Å. One Cl lies 0.34 Å from a 3-fold site of O, with 3 Ga at 2.28 to 2.40 Å and 5 O at 2.84 to 2.89 Å. Those two atoms are 3.18 Å apart.", "energy_eV": {"HSE06": -534.302}, "of_which_Kumagai_Oba_correction_eV": 0.745, "nearest_atoms": ["H 0.35 -1.55 0.00", "Cl -0.35 1.55 0.00", "O -0.61 -1.52 0.11", "O 1.75 -2.95 -0.98", "Ga -1.28 1.58 -2.07", "Ga -1.17 -1.49 -1.74", "O 1.82 0.01 -1.01", "Ga -1.06 -0.02 1.65", "Ga -1.04 3.26 1.54", "Ga -1.00 -3.12 1.46", "O 0.89 -2.97 2.03", "Ga 2.30 -3.01 0.78", "O 0.88 -0.01 2.04", "Ga 2.31 0.05 0.77"], "next_state_found": {"method": "HSE06", "higher_by_eV": {"HSE06": 0.3}, "net_spin_μB": 0, "structure": "One Cl lies 0.39 Å from a 3-fold site of O, with 3 Ga at 2.29 to 2.41 Å, 1 H at 2.63 Å and 6 O at 2.82 to 2.90 Å. One H lies between the sites, with 1 O at 1.02 Å. Those two atoms are 2.63 Å apart."}}, {"method": "HSE06", "charge": 0, "stable_for_fermi_levels_eV": [4.13, 4.18], "net_spin_μB": 0, "structure": "One Cl lies 0.33 Å from a 3-fold site of O, with 1 H at 2.28 Å, 3 Ga at 2.28 to 2.39 Å and 4 O at 2.77 to 2.84 Å. One H lies between the sites, with 2 Ga at 1.64 to 1.73 Å. Those two atoms are 2.28 Å apart.", "energy_eV": {"HSE06": -526.047}, "of_which_Kumagai_Oba_correction_eV": 0, "nearest_atoms": ["Cl -0.07 -0.81 0.80", "H 0.07 0.81 -0.80", "Ga -0.80 2.20 -0.87", "Ga -0.94 -0.49 -1.31", "O 2.20 0.81 -0.37", "O 0.53 2.41 -2.29", "O -2.12 0.89 -1.26", "O 0.55 -0.77 -2.36", "Ga -0.81 -2.40 2.25", "Ga -0.79 0.97 2.22", "O -0.45 2.38 0.97"], "next_state_found": {"method": "HSE06", "higher_by_eV": {"HSE06": 0.23}, "net_spin_μB": 0, "structure": "One Cl lies on a 3-fold site of O, with 1 H at 2.11 Å, 3 Ga at 2.25 to 2.36 Å and 3 O at 2.86 to 2.89 Å. One H lies between the sites, with 2 Ga at 1.64 Å. Those two atoms are 2.11 Å apart."}}], "search": {"charges_tried": [-2, -1, 0, 1, 2, 3, 4], "r2SCAN_relaxations_in_the_small_cell": 423, "r2SCAN_relaxations_in_the_main_cell": 23, "HSE06_relaxations": 10}, "host_crystal": {"lattice": "relaxed in r²SCAN", "primitive_cell_Å": ["0.0000 3.0389 0.0000", "-1.3883 0.0000 5.6397", "6.1273 -1.5195 0.0024"], "atoms_Å": ["Ga 0.7000 0.0000 1.6630", "Ga 4.0390 1.5195 3.9792", "Ga 3.9246 0.0000 1.0480", "Ga 0.8144 1.5195 4.5941", "O 1.1667 0.0000 3.4363", "O 3.5723 1.5195 2.2059", "O 2.0360 0.0000 0.3591", "O 2.7030 1.5195 5.2830", "O 5.0319 0.0000 4.2674", "O -0.2929 1.5195 1.3748"], "static_permittivity_in_r2SCAN_xx_yy_zz": [10.2, 10.4, 12.2], "supercells": {"small": {"atoms": 80, "nearest_image_Å": 9.5}, "main": {"atoms": 170, "nearest_image_Å": 12.6, "matrix": [[-2, -2, -1], [-4, 1, 0], [1, -1, -2]], "k_point": [0.23, -0.188, -0.083]}, "large": {"atoms": 340, "nearest_image_Å": 16.3}}}, "notes_on_the_results": {"notes_with_values_in_HSE06_unless_they_name_another_method": ["In HSE06 the host traps a hole by itself, 0.24 eV from the band's edge, so a further one that a defect holds no more than 0.05 eV deeper isn't counted."]}, "run_times": ["search of many r²SCAN relaxations, four at a time, in the small cell, 11 runs (80 to 81 atoms): 728 to 2,400 s each on 16 vCPUs (AMD EPYC).", "r²SCAN relaxation, in the main cell, 24 runs: 52 to 462 s each on 8 vCPUs (AMD EPYC, Intel Xeon).", "HSE06 band edges, in the primitive cell (10 atoms): 16 s on 32 vCPUs (AMD EPYC).", "r²SCAN band edges, in the primitive cell, 2 runs (10 atoms): 4 to 44 s each on 32 vCPUs (AMD EPYC).", "HSE06 relaxation, in the main cell, 11 runs: 7 to 24 s each on one H100.", "r²SCAN relaxation, in the large cell: 58 s on 32 vCPUs (AMD EPYC).", "r²SCAN relaxation, in the large cell, 2 runs: 7 s each on one H100.", "PBE0 relaxation, in the main cell, 3 runs: 6 to 7 s each on one H100.", "PBE0 band edges, in the primitive cell (10 atoms): 13 s on 32 vCPUs (AMD EPYC)."]}